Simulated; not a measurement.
{"formula": "KCu4Se3", "space_group": "P4/mmm", "property": "electric field gradients and quadrupole couplings", "method": {"name": "r²SCAN", "program": "dft", "known_error": "In our tests on 74 crystals, 83 quadrupole couplings of various elements lay typically 10% from the measured ones, and within 25% four times in five, though small ones can be far off."}, "notes": ["The gradients are for atoms at rest. Vzz is the tensor's principal value of largest size. A coupling is the size of eQVzz/h, for the isotope's tabulated quadrupole moment Q (Stone, IAEA, INDC(NDS)-0833, 2021). A site's number counts its element's sites in the structure's order."], "caution": "Some of these results are doubtful; see the notes after them.", "structure": {"cell": {"a": 3.975, "c": 9.829}, "sites": [["K", "1a", 0, 0, 0], ["Cu", "4i", 0, 0.5, 0.339], ["Se", "1b", 0, 0, 0.5], ["Se", "2h", 0.5, 0.5, 0.1996]], "relaxed_in": "r²SCAN", "starting_structure": "a measured one from the Crystallography Open Database"}, "values": {"sites": {"K": {"Vzz_1e21_V_per_m2": -0.52, "asymmetry": 0.0, "isotope": "39K", "quadrupole_coupling_size_MHz": 0.765, "highest_NQR_line_MHz": 0.382}, "Cu": {"Vzz_1e21_V_per_m2": -3.24, "asymmetry": 0.17, "Vzz_axis": "at right angles to c", "isotope": "63Cu", "quadrupole_coupling_size_MHz": 17.3, "highest_NQR_line_MHz": 8.67}, "Se1": {"Vzz_1e21_V_per_m2": -2.33, "asymmetry": 0.0}, "Se2": {"Vzz_1e21_V_per_m2": -1.06, "asymmetry": 0.0}}}, "ground_state": {"method": "r²SCAN", "program": "dft", "energy_above_hull_meV_per_atom": 13, "magnetic_order": "none"}, "notes_on_the_results": {"notes": ["By Löwdin's projections, Cu's d orbitals hold 9.80 electrons, and dxy + dx²−y² − (dxz + dyz)/2 − dz² is 0.00, with z along the axis of Vzz. These counts move charge from anions to cations, so they compare only between sites with like neighbours, and to about 0.03 electron. A positive imbalance makes Vzz more positive, but uneven p orbitals, which aren't counted, often outweigh it.", "At K, Se1 and Se2, a coarser mesh of k-points may change the gradient by up to a quarter, or by 0.04 × 10²¹ V/m² where it is small."]}, "run_times": {"this_property": ["r²SCAN single point with electric field gradients (8 atoms, 2,560 k-points): 13 s on 16 vCPUs (AMD EPYC).", "r²SCAN single point with electric field gradients (8 atoms, 1,280 k-points): 27 s on 4 vCPUs (AMD EPYC).", "r²SCAN single point (8 atoms, 588 k-points): 20 s on 4 vCPUs (AMD EPYC).", "Together these used 6.6 vCPU-minutes."]}}